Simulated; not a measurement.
{"formula": "Ba4Ga2O7", "space_group": "P2_1/c", "property": "point defect", "of": {"defect": "K on Ba's site", "site": ["Ba", "4e", 0.2503, 0.5452, 0.7945]}, "method": {"name": "HSE06 supercell at one k-point, with the atoms held where r²SCAN left them after a search in PBEsol, and corrected for its size", "program": "VASP 6.6.1, with our DFT code for the band gap and the permittivities, and pydefect 0.10.1 for the correction", "known_error": "Only two deep acceptors' levels were checked, which were 0.06 and 0.13 eV deeper than measured; it binds localised holes less deeply than our study in r²SCAN, by up to 2 eV in the widest gaps."}, "notes": ["This K has no valence electron left to give once the defect's charge is −1, so at +1 the further holes are on the host's atoms. Only the nearest neighbours are listed, so longer bonds may be left out.", "The remaining notes are on the crystal's structure and ground state.", "The gap in r²SCAN is typically 20 to 30% too narrow, by our tests."], "caution": "Some of these results are doubtful; see the notes after them.", "values": {"host_band_gap_eV": 5.04, "stable_charges": [1, 0, -1], "further_charges_may_be_stable": true, "transition_levels": [{"charges": "+1/0", "above_valence_band_eV": 0.52, "below_conduction_band_eV": 4.53}, {"charges": "0/-1", "above_valence_band_eV": 0.63, "below_conduction_band_eV": 4.42}]}, "structure": {"cell": {"a": 17.72, "b": 10.683, "c": 7.293, "beta": 98.77}, "sites": [["Ba", "4e", 0.0773, 0.0841, 0.6754], ["Ba", "4e", 0.0964, 0.7144, 0.5066], ["Ba", "4e", 0.2452, 0.2142, 0.9566], ["Ba", "4e", 0.2503, 0.5452, 0.7945], ["Ba", "4e", 0.4043, 0.7365, 0.5486], ["Ba", "4e", 0.4194, 0.1044, 0.6696], ["Ga", "4e", 0.0661, 0.0737, 0.2036], ["Ga", "4e", 0.2652, 0.5599, 0.299], ["Ga", "4e", 0.4106, 0.071, 0.187], ["O", "2a", 0, 0, 0], ["O", "4e", 0.0064, 0.6559, 0.1816], ["O", "4e", 0.1001, 0.5682, 0.8381], ["O", "4e", 0.1418, 0.1848, 0.1793], ["O", "4e", 0.1827, 0.5344, 0.4186], ["O", "4e", 0.2609, 0.0613, 0.6176], ["O", "4e", 0.2842, 0.7196, 0.2319], ["O", "4e", 0.3445, 0.1773, 0.2837], ["O", "4e", 0.3524, 0.0023, 0.9682], ["O", "4e", 0.4254, 0.5638, 0.8481], ["O", "4e", 0.4946, 0.1603, 0.1497]], "relaxed_in": "r²SCAN", "starting_structure": "a measured one from the Crystallography Open Database"}, "ground_state": {"method": "r²SCAN", "program": "our DFT code", "energy_above_hull_meV_per_atom": 0, "magnetic_order": "none"}, "notes_on_the_results": {"notes": ["Charges from +1 to −1 were calculated, in a supercell of 156 atoms whose images lie 12.9 Å apart. There, at one mean-value k-point, away from Γ, VASP relaxed twelve defect structures with PBEsol, and then, with r²SCAN, the best at each charge that the defect held. A relaxation stops, often at its first step in the second functional, once it is predicted to gain under 4 meV more in the first or 8 meV in the second, and that gain is counted. One that runs out of steps may have up to 50 meV left. The size correction (after Kumagai and Oba) uses a static permittivity taken as 22 to 23 by axis. In our DFT code's perturbation theory with r²SCAN a polar vibration is too near zero in frequency to fix the permittivity, and that vibration is taken as real and very soft. Of three sites it is on the one that is lowest at a charge of −1, by 0.01 and 0.14 eV in PBEsol. Its other charges were started only there, and on another site its levels may differ. Of the six sites that Ba has, only three were calculated.", "VASP then ran HSE06 on three of the defect's structures and on the perfect cell, with the atoms held. Those are the states that were stable in r²SCAN or might become so, and the hybrid hasn't tested any other charge. The valence-band top is the perfect cell's highest level, moved by r²SCAN's step from its k-point to the true top, and the gap of 5.0 eV is HSE06's by our DFT code.", "As the Fermi level rises through the gap, the defect's charge goes from +1 to 0, then −1. (+1/0) lies 0.52 eV above the valence-band top and 4.53 eV below the conduction-band bottom. (0/−1) lies 0.63 eV above the valence-band top and 4.42 eV below the conduction-band bottom.", "Counting from the valence-band top, the study from r²SCAN's energies, in the same gap, has (0/−1) at 1.05 eV. That study's energy at a charge of 0 isn't plain r²SCAN's, whose self-interaction tends to spread a carrier. The trapped hole's energy is taken from its orbital, as calculated in the same structure without that carrier.", "At a charge of −1, it has 8 O at 2.63 to 3.18 Å, where Ba had 8 O at 2.60 to 3.24 Å. At a charge of 0, with one unpaired electron and 78% of the atoms' spin on one O, it has 8 O at 2.68 to 3.17 Å and 1 Ga at 3.25 Å, where Ba had 8 O at 2.60 to 3.24 Å and 1 Ga at 3.30 Å. At a charge of +1, it has 7 O at 2.58 to 3.12 Å, where Ba had 7 O at 2.60 to 3.15 Å (of which 1 O is now 3.30 Å away), and lies 0.3 Å off the site, and one O atom has moved 1.9 Å off its site, and two O have formed a bond of 1.55 Å.", "At a charge of +1, HSE06 leaves a force of 0.8 eV/Å, net of any in the perfect cell, on an atom, so that state might gain up to some tenths of an eV by relaxing. With self-interaction taken out, the study in r²SCAN traps a hole 1.05 eV from the valence-band top, at a charge of 0. Methods can differ by half an eV or more on such a carrier, even on one structure.", "No starting structure put a second hole into the first one's distortion, so a state with two may lie lower than any here, which would deepen its level or add one.", "The charge 0 is stable by only 0.05 eV, which is within this method's error, so it may not be stable at all. In the study in r²SCAN, the last hole at a charge of +1 is bound hardly more deeply, if at all, than one that traps itself in the perfect crystal, which gains 0.75 eV with its self-interaction avoided. So it may belong or pass to the host, and that charge may not be stable. HSE06 often makes so wide a gap too narrow, by a few tenths of an eV or, in the widest, by over 2 eV, so levels may lie further from one edge or both than is given, and one just inside the true gap may be missed."]}, "run_times": {"this_property": ["Our DFT code, r²SCAN single point (78 atoms, 12 k-points): 63 s on 4 vCPUs (Intel Xeon 6975P-C).", "Our DFT code, HSE06 single point with band energies (78 atoms, 4 k-points, bands at 1 k-point): 11 min on 32 vCPUs (AMD EPYC).", "Our DFT code, r²SCAN single point with band energies (78 atoms, 16 k-points, bands at 4 k-points): 1.9 min on 16 vCPUs (Intel Xeon).", "Our DFT code, r²SCAN DFPT Γ-point phonons, permittivity and Born charges with their ground state (78 atoms, 12 k-points, further k-points of its own for the field's response): 18 min on 16 vCPUs (AMD EPYC).", "pydefect, finite-size charge corrections, 24 runs: 2 to 9 s each on 4 vCPUs, summing to 94 s.", "Its runs, timed or not, include those on the perfect crystal, and the semilocal search for the defect's structures."]}}